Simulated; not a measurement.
{"formula": "Ba2Pd3Sn", "space_group": "R-3m", "property": "relaxed structure and formation energy", "method": {"name": "r²SCAN", "program": "dft", "known_error": "On alloys and other crystals with few anions or none in our tests, it missed measured formation enthalpies by 0.05 eV per atom and volumes by 1.5% on average. Its competing phases and elements may have used any of our builds. Put on one zero, their energies agreed within 0.13 meV per atom in nine of ten, but about one magnetic run in fifty ended in another state."}, "notes": ["A learned potential took the relaxation's first steps, and DFT finished it. No distortion of lower symmetry was looked for, except any that an order of spins or orbitals brings, so the crystal may be unstable against one.", "The values with spin–orbit coupling rest on a further run, with no atom moved. All the others leave it out.", "The hull is built from a list of measured and predicted phases of these elements, in the same method. Most of those were relaxed by a learned potential and then loosely by DFT, which in a few left the potential's cell as it was.", "In our tests the cohesive energies of 22 transition metals missed by 0.4 eV per atom on average, and a compound carries its elements' errors in proportion.", "The states at the Fermi level are averaged over about 0.1 eV.", "The formation energy is relative to bcc Ba, fcc Pd (ferromagnetic in r²SCAN, unlike the real metal; the moments lower that metal by about 10 meV per Pd atom) and grey Sn.", "Our list of phases has no other structure of this formula, so none was compared.", "r²SCAN puts grey tin, the reference for Sn, about 0.1 eV per atom too far below white tin, the metal (against the real difference in Mehl et al., arXiv:2010.07168). So a metal's formation energy can be about 0.1 eV too high for each Sn atom, as our fit to measured intermetallics also finds, with a wide scatter. That changes its energy above the hull only where elemental Sn is a competing phase."], "structure": {"cell": {"a": 6.127, "c": 13.196}, "sites": [["Ba", "6c", 0, 0, 0.3714], ["Pd", "9d", 0.5, 0, 0.5], ["Sn", "3a", 0, 0, 0]], "relaxed_in": "r²SCAN", "before_relaxation": {"source": "a calculated one from the Alexandria database", "space_group": "R-3m", "cell": {"a": 6.104, "c": 13.62}, "sites": [["Ba", "6c", 0, 0, 0.3746], ["Pd", "9d", 0.5, 0, 0.5], ["Sn", "3a", 0, 0, 0]]}}, "values": {"formation_energy_eV_per_atom": -0.641, "energy_above_hull_meV_per_atom": 99, "cohesive_energy_eV_per_atom": 3.91, "band_gap_eV": 0.0, "states_at_fermi_level_per_eV_per_atom": 0.72, "unenhanced_sommerfeld_coefficient_mJ_per_K2_per_mol_of_atoms": 1.71, "density_g_per_cm3": 8.27, "volume_Å3_per_atom": 23.83, "magnetic_order": "none", "formation_energy_with_spin_orbit_eV_per_atom": -0.637, "band_gap_with_spin_orbit_eV": 0.0, "states_at_fermi_level_with_spin_orbit_per_eV_per_atom": 0.73, "dimensions_of_bonding": 3, "is_polar": false, "nearest_neighbours_Å": {"Pd–Sn": 2.82, "Ba–Pd": 3.23}, "neighbours": {"Ba": "9 Pd (3 at 3.23 and 6 at 3.50 Å), 4 Ba (1 at 3.40 and 3 at 3.68 Å) and 3 Sn at 3.57 Å", "Pd": "2 Sn at 2.82 Å, 4 Pd at 3.06 Å and 6 Ba (2 at 3.23 and 4 at 3.50 Å)", "Sn": "6 Pd at 2.82 Å and 6 Ba at 3.57 Å [icosahedron]"}, "lowest_mixture_of_other_formulas": [{"formula": "BaPd2", "space_group": "Fd-3m", "share_of_atoms": 0.5, "formation_energy_eV_per_atom": -0.648, "structure_is_from": "the Materials Project"}, {"formula": "BaPdSn", "space_group": "P2_1/c", "share_of_atoms": 0.5, "formation_energy_eV_per_atom": -0.83, "structure_is_from": "OQMD"}], "energy_above_that_mixture_meV_per_atom": 99}, "notes_on_the_results": {"notes": ["No lower state came from starting with parallel spins."]}, "run_times": {"relaxation_and_ground_state": ["The learned potential PET-MAD, first guess at the structure, which DFT may not use (6 atoms): 19 s on 4 vCPUs (AMD EPYC).", "r²SCAN single point, 5 runs (6 atoms): from 11 s (7×7×7 k-mesh, light settings) to 18 s (676 k-points) on 4 vCPUs (AMD EPYC), summing to 70 s.", "r²SCAN relaxation (6 atoms, 7×7×7 k-mesh, 5 steps): 16 s on 4 vCPUs (AMD EPYC).", "r²SCAN single point with band energies (6 atoms, 7×7×7 k-mesh, bands at 189 k-points): 25 s on 4 vCPUs (AMD EPYC).", "r²SCAN single point with density of states (6 atoms, 5×5×5 k-mesh, 10×10×10 k-mesh for the density of states): 19 s on 4 vCPUs (AMD EPYC).", "r²SCAN+SOC single point with density of states (6 atoms, 5×5×5 k-mesh, 10×10×10 k-mesh for the density of states): 20 s on 16 vCPUs (AMD EPYC).", "Together these used 15 vCPU-minutes."]}}